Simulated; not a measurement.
{"formula": "NaH2AsO4·H2O", "space_group": "P2_1/m", "property": "orbital make-up of the electronic states", "method": {"name": "r²SCAN+rVV10, with Löwdin's projections of the states", "program": "our DFT code", "known_error": "In our tests on 61 crystals, our DFT code and VASP agreed within 0.05 eV on a centre and 1 point on a share nine times in ten, but another choice of orbitals often changes a share by 10 to 60% of itself, and typically moves a centre by 0.1 eV, or by 0.3 for an early metal's d and 0.7 for a metal's p."}, "notes": ["Our DFT code projects the states on free atoms' orbitals, made orthogonal by Löwdin's method, and our own script averages over energy, so counts and shares are approximate.", "A shell's centre is the mean energy of the middle 80% of its filled states, over all its element's atoms, and its marks are the means around their 10% and 90% points. Its count includes its share of the bonds, so a formally empty shell has one too.", "What a shell has below the lowest energy that is counted, as in the 2s bands of N, O and F, is left out, so its count can be short.", "Energies are from the valence-band top, and states are counted down to −12 eV, or −17 for As 4s. A shell may have gaps between its marks, so its centre is a mean and needn't be a level. Weight in a distant band can pull a mark far out, and the centre too.", "The shares of the highest filled and the lowest empty state are means over any states that are degenerate with them. Those within 0.3 eV can differ, since a flatter band nearby can outweigh that state.", "The remaining notes are on the crystal's structure and ground state.", "The gap in r²SCAN+rVV10 is typically 20 to 30% too narrow, by our tests."], "caution": "Some of these results are doubtful; see the notes after them.", "values": {"filled_shells": {"H 1s": {"electrons_per_atom": 0.4, "centre_eV": -5.92, "lower_mark_eV": -8.3, "upper_mark_eV": -3.4}, "As 4s": {"electrons_per_atom": 0.6, "centre_eV": -8.37, "lower_mark_eV": -9.3, "upper_mark_eV": -5.5}, "As 4p": {"electrons_per_atom": 1.3, "centre_eV": -4.34, "lower_mark_eV": -6.7, "upper_mark_eV": -2.2}, "O 2p": {"electrons_per_atom": 5.0, "centre_eV": -2.3, "lower_mark_eV": -6.3, "upper_mark_eV": -0.2}}, "shares_within_0.3_eV_of_the_valence_band_top_percent": {"O 2p": 98, "the rest": 1}, "shares_within_0.3_eV_of_the_conduction_band_bottom_percent": {"As 4s": 19, "O 2p": 18, "H 1s": 12, "the rest": 51}, "shares_of_the_highest_filled_state_percent": {"O 2p": 99, "the rest": 1}, "shares_of_the_lowest_empty_state_percent": {"As 4s": 17, "O 2p": 15, "H 1s": 12, "the rest": 55}}, "structure": {"cell": {"a": 5.353, "b": 7.06, "c": 5.844, "beta": 92.54}, "sites": [["Na", "2a", 0, 0, 0], ["H", "2e", 0.3256, 0.25, 0.7946], ["H", "2e", 0.4542, 0.25, 0.0387], ["H", "4f", 0.2526, 0.059, 0.415], ["As", "2e", 0.6882, 0.25, 0.4775], ["O", "2e", 0.2905, 0.25, 0.9581], ["O", "2e", 0.3746, 0.25, 0.5013], ["O", "2e", 0.7728, 0.25, 0.2097], ["O", "4f", 0.1926, 0.5682, 0.3542]], "relaxed_in": "r²SCAN+rVV10", "starting_structure": "a measured one, of the deuterated compound, from the Crystallography Open Database"}, "ground_state": {"method": "r²SCAN+rVV10", "program": "our DFT code", "energy_above_hull_meV_per_atom": 0, "magnetic_order": "none"}, "notes_on_the_results": {"notes": ["The rest of the states lies in shells that aren't named, such as most elements' outer s, or in no orbital, as between the atoms. At the conduction-band bottom it is so large that the named shells are a poor description. Most metals' empty p shells aren't projected on, so their neighbours' counts and shares take in part of that weight.", "The remaining notes are on the crystal's structure and ground state.", "Its volume ends 6% smaller than in the measured structure from which it began. The calculation leaves out thermal and zero-point expansion."]}, "run_times": {"this_property": ["Our DFT code, r²SCAN+rVV10 single point with density of states (22 atoms, 100 k-points, 880-point k-mesh for the density of states): 24 s on 16 vCPUs (AMD EPYC)."]}}